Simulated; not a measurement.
{"formula": "B2SeS2", "space_group": "I4_1md", "property": "Bader charges", "method": {"name": "r²SCAN, with Bader's analysis of the density", "program": "our DFT code", "known_error": "In our tests on over 100 crystals, our DFT code's and VASP's mean charges of an element differed by 0.01 e in the median, and by about 0.3 e at most, in perchlorates, where our DFT code's match a calculation with all the electrons."}, "notes": ["A Bader charge is not an oxidation state: in a salt it's usually smaller, and in an alloy it also counts how the atoms share the space.", "Our own script averages the atoms' charges, and gives any maximum of the density on a bond between two like atoms of a non-metal or metalloid to those atoms.", "The remaining notes are on the crystal's structure and ground state.", "The gap in r²SCAN is typically 20 to 30% too narrow, by our tests."], "structure": {"cell": {"a": 6.008, "c": 8.811}, "sites": [["B", "8b", 0, 0.2235, 0], ["Se", "4a", 0, 0, 0.6168], ["S", "8b", 0, 0.2641, 0.2163]], "relaxed_in": "r²SCAN", "starting_structure": "a calculated one from the Alexandria database"}, "values": {"mean_charges_e": {"B": 1.33, "Se": -0.54, "S": -1.06}, "mean_basin_volumes_Å3": {"B": 4.8, "Se": 27.8, "S": 21.0}}, "ground_state": {"method": "r²SCAN", "program": "our DFT code", "energy_above_hull_meV_per_atom": 59, "magnetic_order": "none"}, "run_times": {"this_property": ["Our DFT code, r²SCAN single point with Bader charges (10 atoms, 6×6×6 k-mesh): 20 s on 4 vCPUs (AMD EPYC)."]}}